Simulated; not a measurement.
{"formula": "TlCdPaBr6", "space_group": "P-31c", "property": "Bader charges", "method": {"name": "r²SCAN+rVV10, with Bader's analysis of the density", "program": "our DFT code", "known_error": "In our tests on over 100 crystals, our DFT code's and VASP's mean charges of an element differed by 0.01 e in the median, and by about 0.3 e at most, in perchlorates, where our DFT code's match a calculation with all the electrons."}, "notes": ["A Bader charge is not an oxidation state: in a salt it's usually smaller, and in an alloy it also counts how the atoms share the space.", "Our own script averages the atoms' charges, and gives any maximum of the density on a bond between two like atoms of a non-metal or metalloid to those atoms.", "The values leave out spin–orbit coupling.", "The remaining notes are on the crystal's structure and ground state.", "Few compounds of Pa have been made, so a missing competing phase is likelier than usual.", "A partly filled 5f shell has several states in r²SCAN, and a calculation can end in one that is up to 0.1 eV per atom above the lowest, with another gap and another ranking of the magnetic orders.", "r²SCAN puts the filled 5f levels of protactinium too high and the empty ones too low, so the real gap may be much wider than r²SCAN's, as it was by 1.5 to 2 eV in our tests of three dioxides.", "r²SCAN+rVV10 can choose the wrong magnetic order, or give one to a crystal that really has none."], "caution": "The crystal's structure or ground state is in some doubt; see the notes after the results.", "values": {"mean_charges_e": {"Tl": 0.69, "Cd": 0.79, "Pa": 2.25, "Br": -0.62}, "mean_basin_volumes_Å3": {"Tl": 32.8, "Cd": 24.0, "Pa": 21.3, "Br": 39.6}}, "structure": {"cell": {"a": 7.719, "c": 12.399}, "sites": [["Tl", "2c", "1/3", "2/3", 0.25], ["Cd", "2b", 0, 0, 0], ["Pa", "2d", "2/3", "1/3", 0.25], ["Br", "12i", 0.0448, 0.3581, 0.6189]], "relaxed_in": "r²SCAN+rVV10", "starting_structure": "a calculated one from the Alexandria database"}, "ground_state": {"method": "r²SCAN+rVV10", "program": "our DFT code", "energy_above_hull_meV_per_atom": 145, "magnetic_order": "ferromagnetic"}, "notes_on_the_results": {"notes": ["The remaining notes are on the crystal's structure and ground state.", "The ground state's moments on protactinium are the spins alone, without the orbital moments that spin–orbit coupling brings. The real moments on protactinium, and their order, may be quite different, or they may vanish."]}, "run_times": {"this_property": ["Our DFT code, r²SCAN+rVV10 single point with Bader charges (18 atoms, 75 k-points, spin-polarised): 54 s on 16 vCPUs (Intel Xeon)."]}}